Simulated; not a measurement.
{"step": "CH3C(O)CHC(CH2)O* → CH2C(O)CHC(CH2)O* + H*", "face": "Mo(111)", "about": "Part of a network of reactions for the thermal atomic layer deposition of Mo on itself. The slab was cut from the crystal at rev-vdW-DF2's lattice (a = 3.149 Å), and is 9.7 Å thick, with its lowest 50% of atoms held. In rev-vdW-DF2 its surface energy is 8% above that of the lowest face that was tried, (110). In rev-vdW-DF2's tests of this slab with Cl, CO and an adatom, a finer k-mesh than the energies' moved an energy of adsorption by up to 0.03 eV (1.5%), a wider cell (where the site was the same) by 0.010 eV (0.6%), and more held layers by 0.06 eV (3.7%), where the percentages are of those energies' mean size.", "method": "Plane-wave PAW DFT in our DFT code. rev-vdW-DF2 made the structures and vibrations, from starts that learned potentials proposed, and r²SCAN+rVV10, optB88-vdW and RPBE are single points on those structures. optB88-vdW is close kin to rev-vdW-DF2, so their agreement shows little, and RPBE has no dispersion, so it binds large fragments too weakly. A star marks what is adsorbed. Each fragment is alone in its cell on a clean face, where a film that grows is crowded and rough. Energies are electronic, with no zero-point energy unless they say so. The slab is Mo84, with its lowest 42 atoms held, in a cell of 1.20 nm² by 27.5 Å, with a dipole correction. Its k-mesh is 2×2 shifted for structures and 3×3 shifted for energies, which are extrapolated from a Gaussian smearing of 0.2 eV. Each energy had a search for lower electronic states. rev-vdW-DF2's also tested for a magnet, and the other methods have spin only where it found one. Wavenumbers are with the slab held still, so by the reduced mass the stretch of a bond to one of its atoms is too low, by up to about half where that atom is much the lighter. Reactants and products are each at their lowest found, and apart, from runs that aren't among those timed here. Atoms count as bonded within 1.22 times the sum of their covalent radii plus 0.1 Å, and hollows of different stacking aren't told apart.", "search": "The learned potential PET-MAD began 18 scans and 40 guesses with the bonds half made, and refined the lowest, which it also tried at 24 other places. Another learned potential climbed from 32 copies of the lowest tops. DFT tried 2 of the lowest paths, and a lower one may exist. Moves between sites and conformers are taken to be faster than the step. One calculator jumped between all these structures, which is the likely cause of any warning on its trajectory's energy.", "known_errors": ["Against 15 barriers of small molecules on Ru, Rh, Ir and NiAl, derived from measurements (three are those of functionals that match molecular beams, one of them RPBE), the mean absolute error was 0.41 eV (46% of the mean size) in rev-vdW-DF2, 0.50 (55%) in r²SCAN+rVV10, 0.35 (39%) in optB88-vdW and 0.16 (18%) in RPBE. On average rev-vdW-DF2 put the 7 from the gas 0.56 eV (77%) too low, the 5 splittings on the surface 0.29 eV (31%) too low and the 3 recombinations 0.28 eV (22%) too high. In rev-vdW-DF2, 29 differences between them of over 0.2 eV (0.87 on average) were 58% off, and 86% had the right sign. So rev-vdW-DF2 missed our pass mark (0.2 eV and 25%, with differences under 50% off and 85% right in sign). RPBE met it. Trends between faces are barely tested. No measured case had a halogen, a precursor or a large ligand, or was on Mo or a silicide.", "A random 162 steps were searched again on PET-MAD alone, about three times as hard and from another seed. In rev-vdW-DF2 its top was over 0.1 eV lower (about 14% of a typical barrier) in 24, and that much higher in 11. Only 10 of the lower ones were converged saddles that lead to the products, and those were at most 0.5 eV lower.", "As a test of the program alone, VASP made r²SCAN+rVV10 single points on the same structures for 1099 steps of smaller fragments without spin. Its barriers differed from our DFT code's by a mean 0.004 eV (0.6% of their mean size), and by at most 0.03."], "outcome": "The top is a saddle that was converged on DFT's forces, with a negative curvature along its mode. DFT relaxations from its two sides gave the structures before and after it. Those could stop at 0.05 eV/Å, so either may be a shelf and no true minimum.", "top_above_the_reactants_eV": {"rev-vdW-DF2": 0.24, "r²SCAN+rVV10": 0.22, "optB88-vdW": 0.31, "RPBE": 0.35, "range": "0.13 eV, 46% of their mean size (0.09 eV without RPBE)"}, "reaction_energy_eV": {"rev-vdW-DF2": -0.37, "r²SCAN+rVV10": -0.45, "optB88-vdW": -0.3, "RPBE": -0.35, "range": "0.15 eV, 41% of their mean size (0.15 eV without RPBE)", "signs": "agree"}, "rates": {"about": "By transition-state theory, at kT/h over the highest in free energy of the top and the two sides, with no tunnelling, diffusion or count of equivalent paths. Where two fragments meet, a constant is per site, and is to be multiplied by both coverages. The adsorbate's atoms vibrate harmonically on a rigid slab, with imaginary modes and those under 50 cm⁻¹ raised to that, which understates the entropy of what is loosely bound.", "°C": [200, 300, 400], "forward": {"rev-vdW-DF2_zero_point_change_to_the_top_eV": -0.13, "rev-vdW-DF2_prefactor_over_the_top_at_300_°C_per_s": "1.8e+12", "log10_rate_constant_per_s": {"rev-vdW-DF2": [11.1, 11.3, 11.5], "r²SCAN+rVV10": [11.2, 11.4, 11.6], "optB88-vdW": [10.3, 10.7, 10.9], "RPBE": [9.9, 10.4, 10.7], "range": [1.3, 1.0, 0.9], "range_without_RPBE": [0.9, 0.7, 0.7]}}, "backward": {"rev-vdW-DF2_zero_point_change_to_the_top_eV": 0.04, "rev-vdW-DF2_prefactor_over_the_top_at_300_°C_per_s": "3.5e+12", "log10_rate_constant_per_s": {"rev-vdW-DF2": [5.6, 6.8, 7.7], "r²SCAN+rVV10": [4.9, 6.2, 7.2], "optB88-vdW": [5.6, 6.8, 7.7], "RPBE": [4.7, 6.1, 7.0], "range": [0.9, 0.7, 0.7], "range_without_RPBE": [0.7, 0.6, 0.5]}}}, "in_rev-vdW-DF2": {"apart": {"CH3C(O)CHC(CH2)O*": "C to 1 Mo (×3); O to 2 Mo (×2); C to 2 Mo", "CH2C(O)CHC(CH2)O*": "C to 2 Mo (×3); C to 1 Mo (×2); O to 1 Mo (×2)", "H*": "H to 2 Mo"}, "along_the_path": {"before": {"eV_against_the_top_on_the_structures_mesh": -0.25, "parting_C9–H12_Å": 1.15, "bonded": "C to 1 Mo (×4); O to 2 Mo (×2); C to 2 Mo; H to 1 Mo"}, "top": {"eV_against_the_top_on_the_structures_mesh": 0.0, "parting_C9–H12_Å": 1.51, "bonded": "C to 1 Mo (×5); O to 2 Mo (×2); H to 1 Mo"}, "after": {"eV_against_the_top_on_the_structures_mesh": -0.56, "parting_C9–H12_Å": 2.94, "bonded": "C to 1 Mo (×5); O to 2 Mo (×2); H to 2 Mo"}}, "at_the_top": {"bonds_to_the_slab_Å": {"C1–Mo(s)": [2.27], "C4–Mo(s)": [2.65], "O5–Mo(s)": [2.13, 2.23], "C6–Mo(s)": [2.51], "C8–Mo(s)": [2.32], "C9–Mo(s)": [2.34], "H12–Mo(s)": [1.84], "O13–Mo(s)": [2.15, 2.24]}, "own_bonds_Å": {"C1–C4": 1.41, "C4–O5": 1.35, "C4–C6": 1.46, "C6–C8": 1.43, "C8–C9": 1.46, "C8–O13": 1.37}, "bader_charge_e": -1.77, "bader_charges_e": {"C1": -0.25, "C4": 0.54, "O5": -1.15, "C6": -0.15, "C8": 0.43, "C9": -0.14, "O13": -1.12}, "work_function_eV": {"clean": 4.27, "with_it": 3.87}, "d_band_centre_of_the_bonded_atoms_when_clean_eV": -0.14, "largest_move_of_a_slab_atom_Å": 0.17, "wavenumbers_cm-1": "986i 100 164 204 215 263 293 328 331 366 389 407 437 520 565 577 611 666 703 772 837 861 918 965 1038 1054 1152 1244 1270 1302 1393 1402 1448 1577 2975 3005 3041 3051 3094", "structure_Å": "C1 0.00 0.00 2.22; H2 -1.04 0.23 2.46; H3 0.76 0.53 2.80; C4 0.29 -1.31 1.77; O5 -0.75 -2.06 1.35; C6 1.64 -1.85 1.87; H7 2.30 -1.22 2.47; C8 2.03 -3.21 1.77; C9 3.41 -3.54 2.12; H10 3.61 -4.62 2.21; H11 3.83 -2.96 2.95; H12 4.53 -3.38 1.12; O13 1.19 -4.20 1.35; Mo(s) 0.14 0.72 0.07; Mo(s) -1.55 -1.37 -0.62; Mo(s) -0.62 -3.78 0.10; Mo(s) 3.42 -2.28 0.15; Mo(s) 1.80 -4.29 -0.71"}}, "run_times": ["a search for a fragment's poses with the learned potential PET-MAD (97 atoms): 627 s on 16 vCPUs (AMD EPYC).", "a search for a step's saddles with the learned potential PET-MAD (97 atoms): 1,674 s on 16 vCPUs (Intel Xeon).", "rev-vdW-DF2 search for a saddle and its ends in our DFT code, with the learned potential PET-MAD choosing the steps (97 atoms): 2,984 s on 16 vCPUs (Intel Xeon).", "rev-vdW-DF2 relaxation of a slab in our DFT code (84 atoms): 71 s on 16 vCPUs (Intel Xeon).", "rev-vdW-DF2 single point on a slab in our DFT code, with a search for lower electronic states, 3 runs (84 to 97 atoms): 73 to 600 s each on 16 vCPUs (AMD EPYC, Intel Xeon).", "r²SCAN+rVV10 single point on a slab in our DFT code, with a search for lower electronic states, 2 runs (84 to 97 atoms): 220 to 897 s each on 16 vCPUs (AMD EPYC, Intel Xeon).", "optB88-vdW single point on a slab in our DFT code, with a search for lower electronic states, 2 runs (84 to 97 atoms): 70 to 114 s each on 16 vCPUs (AMD EPYC).", "RPBE single point on a slab in our DFT code, with a search for lower electronic states, 2 runs (84 to 97 atoms): 80 to 142 s each on 16 vCPUs (AMD EPYC, Intel Xeon).", "searches for saddles and their ends with a learned potential, and not DFT (97 atoms): 23 s on one shared H100.", "rev-vdW-DF2 force constants of an adsorbate by finite differences in our DFT code, 3 runs (97 atoms): 699 to 1,677 s each on 16 vCPUs (AMD EPYC, Intel Xeon)."]}